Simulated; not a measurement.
{"title": "Si dissolved in HfC", "series": ["Guests in HfC, between the sites", "Guests in HfC, on the C site", "Guests in HfC, on the Hf site", "Si in conducting carbides, between the sites", "Si in conducting carbides, on a metal's site", "Si in conducting carbides, on a non-metal's site"], "method": "Plane-wave PAW DFT in our DFT code, in a neutral periodic cell of the ideal crystal, of fixed size, at 0 K, with no zero-point energy or spin–orbit coupling. The learned potential PET-OMat-S 1.0 proposed starting structures, and gives none of the values. r²SCAN relaxed them with quicker settings: a 2×2×2 k-mesh, a smearing of 0.2 eV, coarser grids, larger cores for a host's late metals, and plane waves that fade out around 390 eV. r²SCAN's energies are single points at those structures, on a 5×5×5 mesh (interpolated from a coarser one) with that cutoff at 390 eV and a search for lower electronic and magnetic states, and are extrapolated from a smearing of 0.1 eV to none. PBEsol, RPBE and optB86b-vdW gave single points on the coarse mesh, with spin only where r²SCAN has moments and with those structures stretched to each one's own lattice, and take r²SCAN's correction for the mesh.", "definitions": "A solution energy is that of putting one guest atom in the crystal, and is positive where that costs energy. The guest comes from diamond-cubic Si. A removed host atom goes to a reservoir at either of two limits. Each is where the host meets that pure element (hexagonal close-packed Hf; diamond) or, if that comes first, where the other element's vacancies cost nothing. Each method has its own limits, which are named as in r²SCAN. These are outer bounds, which ignore antisites, the host's other compounds and any that the guest would form. A relaxation volume is by how much the defect would swell a free crystal, from the cell's pressure. The strain energy is roughly what that swelling would take off the solution energy, and hasn't been taken off. A route's highest saddle includes the making of any vacancy, and so is its activation energy in equilibrium, along its easiest direction. Routes and sites that aren't listed aren't compared, and may be lower.", "known_errors": "These solution energies haven't been checked against measurements. Interstitials' barriers in compounds haven't been checked against measurements. In compounds, activation energies were on average 51% off the measured ones, and 9 of 10 were too high. That misses our mark for the values. In tests, a final mesh 1.6 times as dense moved 9 solution energies by 0.03 eV on average (0.9% of their size, and 0.06 eV at most). Cells of twice the size moved 15 solution energies by 0.05 eV on average (1.4% of their size, and 0.19 eV at most). VASP in our DFT code's place moved 9 solution energies by 0.01 eV on average (0.3% of their size, and 0.03 eV at most).", "doubts": ["Some of these results are doubtful; see the notes after them."], "host": {"name": "HfC", "structure": "rock salt", "space_group": "Fm-3m (225)", "r²SCAN lattice constants, Å": [4.641, 4.641, 4.641], "r²SCAN bulk modulus, GPa": 245, "supercell": "128 sites, at least 13.13 Å from their images", "formation energy, eV per atom": {"r²SCAN": -1.14, "PBEsol": -1.0, "RPBE": -0.97, "optB86b-vdW": -1.05}, "r²SCAN mean Bader charges, e": {"Hf": 2.07, "C": -2.07}, "r²SCAN chemical potentials, in eV from the pure elements'": {"Hf-rich (where C vacancies cost nothing)": {"Hf": -0.84, "C": -1.44}, "C-rich": {"Hf": -2.28, "C": 0.0}}}, "sites": {"on the Hf site": {"solution energy, eV": {"against pure Hf": {"r²SCAN": 5.8, "PBEsol": 5.4, "RPBE": 5.41, "optB86b-vdW": 5.56}, "Hf-rich (where C vacancies cost nothing)": {"r²SCAN": 4.96, "PBEsol": 4.61, "RPBE": 4.58, "optB86b-vdW": 4.88}, "C-rich": {"r²SCAN": 3.52, "PBEsol": 3.39, "RPBE": 3.46, "optB86b-vdW": 3.46}}, "agreement": "r²SCAN, PBEsol, RPBE and optB86b-vdW put its value against pure Hf from 5.40 to 5.80 eV, a spread of 7% of r²SCAN's value.", "in r²SCAN": {"guest's nearest atoms' distances, Å": {"C": [2.0, 2.01, 2.01, 2.56, 2.56, 2.56]}, "guest's Bader charge, e": 2.36, "guest's Bader volume, Å³": 6.8, "guest's moment, μB": 0.0, "relaxation volume, Å³": -4.3, "those distances in the perfect crystal, Å": {"C": [2.32, 2.32, 2.32, 2.32, 2.32, 2.32]}, "guest's distance from the site, Å": 0.37, "largest move of a host atom, Å": 0.12, "strain energy of the fixed cell, eV": 0.01, "atoms around the guest (x y z from it, Å)": "C 0.19 -1.99 0.19; C -1.99 0.20 0.19; C 0.19 0.20 -1.99; C 0.21 0.21 2.54; C 2.54 0.21 0.21; C 0.21 2.55 0.21; Hf -2.12 -2.12 0.21; Hf 0.21 -2.12 -2.12; Hf -2.12 0.21 -2.12; Hf 0.21 -2.08 2.54; Hf 2.54 -2.08 0.21; Hf -2.08 0.21 2.53; Hf 2.54 0.21 -2.08; Hf -2.08 2.54 0.21; Hf 0.21 2.54 -2.08"}}, "on the C site": {"solution energy, eV": {"against pure C": {"r²SCAN": 3.41, "PBEsol": 2.98, "RPBE": 3.06, "optB86b-vdW": 3.16}, "Hf-rich (where C vacancies cost nothing)": {"r²SCAN": 1.97, "PBEsol": 1.76, "RPBE": 1.94, "optB86b-vdW": 1.74}, "C-rich": {"r²SCAN": 3.41, "PBEsol": 2.98, "RPBE": 3.06, "optB86b-vdW": 3.16}}, "agreement": "r²SCAN, PBEsol, RPBE and optB86b-vdW put its value against pure C from 2.98 to 3.41 eV, a spread of 13% of r²SCAN's value.", "in r²SCAN": {"guest's nearest atoms' distances, Å": {"Hf": [2.47, 2.47, 2.47, 2.47, 2.47, 2.47]}, "guest's Bader charge, e": -1.33, "guest's Bader volume, Å³": 18.2, "guest's moment, μB": 0.0, "relaxation volume, Å³": 11.6, "those distances in the perfect crystal, Å": {"Hf": [2.32, 2.32, 2.32, 2.32, 2.32, 2.32]}, "guest's distance from the site, Å": 0.0, "largest move of a host atom, Å": 0.15, "strain energy of the fixed cell, eV": 0.06, "atoms around the guest (x y z from it, Å)": "Hf -2.47 0.00 0.00; Hf 0.00 0.00 2.47; Hf 0.00 2.47 0.00; Hf 0.00 0.00 -2.47; Hf 2.47 0.00 0.00; Hf 0.00 -2.47 0.00; C -2.34 -2.34 0.00; C 0.00 -2.34 -2.34; C -2.34 0.00 -2.34; C 2.34 0.00 2.34; C 0.00 2.34 2.34; C 2.34 2.34 0.00; C 0.00 -2.34 2.34; C -2.34 0.00 2.34; C 2.34 0.00 -2.34; C 2.34 -2.34 0.00; C -2.34 2.34 0.00; C 0.00 2.34 -2.34"}}, "added, as an interstitial": {"solution energy, eV": {"r²SCAN": 5.62, "PBEsol": 5.57, "RPBE": 5.48, "optB86b-vdW": 5.73}, "agreement": "r²SCAN, PBEsol, RPBE and optB86b-vdW put it from 5.48 to 5.73 eV, a spread of 4% of r²SCAN's value.", "in r²SCAN": {"form": "The guest lies off the sites, 1.99 Å from the nearest.", "guest's nearest atoms' distances, Å": {"C": [1.89, 1.89, 1.89, 1.92], "Hf": [2.37, 2.38, 2.38, 2.38]}, "guest's Bader charge, e": 2.43, "guest's Bader volume, Å³": 4.3, "guest's moment, μB": 0.0, "relaxation volume, Å³": 17.2, "atoms around the guest (x y z from it, Å)": "C -1.11 1.09 1.09; C 1.09 1.09 -1.11; C 1.09 -1.11 1.09; C -1.11 -1.11 -1.11; Hf 1.37 1.37 1.37; Hf -1.39 1.35 -1.39; Hf 1.35 -1.39 -1.39; Hf -1.39 -1.39 1.35", "strain energy of the fixed cell, eV": 0.14}}}, "compared": {"Hf-rich (where C vacancies cost nothing)": {"lowest of these sites": {"r²SCAN": "C site", "PBEsol": "C site", "RPBE": "C site", "optB86b-vdW": "C site"}, "each route's highest saddle over the guest on its lowest site, or in a pair with a vacancy where that lies lower, eV": {"as an interstitial": {"r²SCAN": 6.28, "PBEsol": 6.28, "RPBE": 5.96, "optB86b-vdW": 6.39}, "by Hf vacancies": {"r²SCAN": 13.64, "PBEsol": 13.49, "RPBE": 12.26, "optB86b-vdW": 13.81}, "by C vacancies": {"r²SCAN": 3.15, "PBEsol": 3.0, "RPBE": 2.81, "optB86b-vdW": 3.09}}, "such a pair's depth under the lowest site, with its vacancy paid for and with no clusters, eV": {"on C sites": {"r²SCAN": 0.13, "PBEsol": 0.13, "RPBE": 0.12, "optB86b-vdW": 0.13}}, "lowest of these routes": {"r²SCAN": "by C vacancies", "PBEsol": "by C vacancies", "RPBE": "by C vacancies", "optB86b-vdW": "by C vacancies"}}, "C-rich": {"lowest of these sites": {"r²SCAN": "C site", "PBEsol": "C site", "RPBE": "C site", "optB86b-vdW": "C site"}, "each route's highest saddle over the guest on its lowest site, eV": {"as an interstitial": {"r²SCAN": 4.7, "PBEsol": 4.94, "RPBE": 4.72, "optB86b-vdW": 4.85}, "by Hf vacancies": {"r²SCAN": 9.17, "PBEsol": 9.71, "RPBE": 8.78, "optB86b-vdW": 9.44}, "by C vacancies": {"r²SCAN": 4.46, "PBEsol": 4.1, "RPBE": 3.8, "optB86b-vdW": 4.39}}, "lowest of these routes": {"r²SCAN": "by C vacancies", "PBEsol": "by C vacancies", "RPBE": "by C vacancies", "optB86b-vdW": "by C vacancies"}}}, "notes_on_the_results": {"doubts": ["The route by Hf vacancies has doubts, which its own record lists."]}, "run_times": ["r²SCAN relaxation of the perfect supercell, in our DFT code (128 atoms): 133 s on 16 vCPUs (AMD EPYC).", "r²SCAN single points at the full cutoff, on the fine mesh with a search for lower electronic states, and on the coarse mesh, in our DFT code, 5 runs (128 to 129 atoms): 497 to 835 s each on 32 vCPUs (AMD EPYC, Intel Xeon).", "single points in PBEsol, RPBE, optB86b-vdW, in our DFT code, 4 runs (128 to 129 atoms): 339 to 711 s each on 8 vCPUs (AMD EPYC, Intel Xeon).", "relaxations of a reference crystal or molecule in each functional, in our DFT code, 8 runs (2 to 8 atoms): 4 to 20 s each on 8 vCPUs (AMD EPYC).", "a search for single sites' forms with the learned potential PET-OMat-S 1.0, which only proposes structures, 2 runs (128 atoms): 50 to 83 s each on 4 vCPUs (Intel Xeon).", "r²SCAN relaxations of one site, in our DFT code, 2 runs (128 atoms): 123 to 186 s each on 8 vCPUs (AMD EPYC).", "a search for forms and paths with the learned potential PET-OMat-S 1.0, which only proposes structures, 2 runs (129 atoms): 395 to 1,302 s each on 8 vCPUs (AMD EPYC, Intel Xeon).", "a stretch of the search for the lowest path, which is many r²SCAN relaxations and elastic bands, in our DFT code (129 atoms): 2,540 s on 16 vCPUs (AMD EPYC).", "single points in HSE06, in our DFT code (129 atoms): 71 s on one H100."]}